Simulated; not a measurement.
{"property": "adsorption energy beyond DFT", "adsorbate": "SiMe3Cl", "adsorbate_name": "chlorotrimethylsilane", "adsorbate_formula": "C3H9ClSi", "surface": "bare monoclinic HfO₂(-111)", "series": ["Adsorption of trimethylsilyl compounds, Me3SiX, on bare monoclinic HfO₂(-111), changing the group X", "Adsorption of the methylchlorosilanes on bare monoclinic HfO₂(-111), changing the number of Cl", "Adsorption of SiMe3Cl on bare oxides, changing the oxide", "Adsorption of SiMe3Cl on bare HfO₂, changing its form and face", "Adsorption of SiMe3Cl on monoclinic HfO₂(-111), changing how the surface is ended"], "definition": "The energy of the slab with one adsorbate, less those of the relaxed clean slab and the free adsorbate, so that a negative one means binding. It has no zero-point, thermal or spin–orbit term.", "slab": "The slab was cut from the bulk crystal, with 3 trilayers, of which the lowest is held. Its back is bare and relaxed. Its cell has 72 O and 36 Hf, and one adsorbate on one side, which is 0.76 per nm².", "structures": "A value beyond DFT is from single points on r²SCAN+rVV10's lattice and structures, and not at its own minimum. The structure with the adsorbate is the lowest found in which it stays whole, from poses that learned potentials proposed. Its Cl is bonded to 1 Hf of the surface.", "methods": {"RPA": "Exact exchange and the RPA's correlation on PBEsol's orbitals, with PAW, cutoffs of 570 eV for the orbitals and 200 eV for the response, and the DFT code's own corrections for that cutoff and for the mesh. It takes the whole slab, without spin, in a cell 24 Å high, with the Γ point, and the free adsorbate in a box. rSE adds renormalised single excitations.", "the functionals": "Plane-wave PAW DFT, with a dipole correction and Gaussian smearing of 0.01 eV, extrapolated to none. r²SCAN+rVV10 relaxed the slabs at a cutoff of 570 eV with the Γ point. rev-vdW-DF2, RPBE-D3, HSE06-D3 and ωB97M-V are self-consistent single points on those structures, at 510 eV (570 for ωB97M-V). D3 is the dftd3 library's, with zero damping for RPBE and Becke–Johnson damping for HSE06. The free adsorbate is in a box, at Γ, relaxed from a conformer that the learned potential OrbMol chose. The DFT code's cutoffs are the middle of a smooth edge, and its single points have its search for lower electronic states. The slab's runs have no spin, and that with the adsorbate was tested for a magnetic state."}, "known_errors": {"beyond DFT": "This sort of face and adsorbate is unchecked against measurements. Against 13 measured energies of small molecules on bare TiO₂, RPA+rSE erred by 0.23 eV (29%) on average, nearly all by binding too strongly, which missed our marks; RPA erred by 0.06 eV (8%) on average, which met our marks; r²SCAN+rVV10 erred by 0.14 eV (18%) in the same cases. rSE can overshoot in bonds to a metal with an empty d shell. In 76 adsorptions on covalent faces, mostly weak ones (with a median of 0.4 eV), correcting a cluster to CCSD(T) moved RPA+rSE by 0.03 eV (6%) on average, and the RPA alone lay 0.09 eV (17%) from the result. In tests of convergence alone, a finer mesh or a higher response cutoff moved the RPA by 0.01 eV (1%) on average.", "the functionals": "Against 25 measured energies of small molecules on bare MgO, TiO₂ and ZnO, r²SCAN+rVV10 passed our check. It missed them by 0.12 eV on average (20% of their mean), always binding too strongly, and changes between like cases by 0.08 eV (23%). The other methods' errors in the energies were 9% in rev-vdW-DF2, 17% in RPBE-D3, 24% in HSE06-D3 and 19% in ωB97M-V. None of those adsorbates had Cl or Si, so this case counts as unchecked. In 76 adsorptions of molecules on silicon and, less often, its oxide and nitride, mostly weak ones, the mean differences from our values corrected to CCSD(T) were 8% (0.05 eV) for r²SCAN+rVV10, 10% for rev-vdW-DF2, 12% for ωB97M-V, 15% for RPBE-D3 and 17% for HSE06-D3. In 70 random cases, two searches that were at least as thorough as this one differed by over 0.05 eV in five (by up to 1.2 eV, or about 50%), and in a sixth only one of them found a minimum with the molecule whole. So a lower structure is missed in a few per cent or more. In 25 cases, 1.3 to 2 times the area moved the energy by 0.02 eV on average (1%), and 0.19 at most. In 27 cases on nine crystalline faces, a slab half as thick again moved it by 0.01 eV on average (1%) and 0.08 at most, but on rutile TiO₂(110) the thickness moved it by up to 0.3 eV (12%)."}, "notes": ["In r²SCAN+rVV10 the search also met a lower product of a reaction, so the whole adsorbate is at best metastable."], "adsorption_energy_eV": {"RPA+rSE": -0.87, "RPA": -0.65, "r²SCAN+rVV10": -0.87, "rev-vdW-DF2": -0.68, "RPBE-D3": -0.63, "HSE06-D3": -1.0, "ωB97M-V": -0.92}, "agreement": "All the methods agree on the sign.", "parts_of_RPA+rSE_eV": {"without_correlation": 0.59, "RPA_correlation": -1.24, "single_excitations": -0.22}, "structure": {"about": "In Å, from the slab's nearest atom, with z along the outward normal.", "cell_ang": [[11.87, 0.0, 0.0], [-4.945, 11.033, 0.0], [0.0, 0.0, 30.0]], "adsorbate": ["Si 2.79 -1.76 3.34", "C 2.75 -2.88 4.82", "H 2.05 -2.49 5.56", "H 2.42 -3.88 4.53", "H 3.73 -2.96 5.28", "C 1.19 -1.72 2.41", "H 0.35 -1.43 3.04", "H 1.29 -0.96 1.63", "H 0.97 -2.71 2.00", "C 3.46 -0.07 3.70", "H 3.50 0.51 2.77", "H 2.80 0.45 4.40", "H 4.46 -0.12 4.14", "Cl 4.18 -2.68 2.02"], "nearest_atoms_of_the_slab": ["O 0.00 0.00 0.00", "O 2.71 0.92 0.57", "Hf 0.60 -2.09 -0.59", "O -0.60 -3.65 0.12", "O 2.59 -1.51 -0.69", "O 1.83 -3.83 -0.37", "O 5.72 -3.77 -0.10", "Hf 3.76 -3.31 -0.83", "Hf 1.22 1.85 -0.35", "O 5.67 0.06 0.12", "Hf 6.84 -1.84 -0.34", "Hf 0.56 -5.52 -0.34", "Hf 3.82 0.14 -0.88", "O 4.97 -1.74 -1.56"]}, "run_times": ["the RPA on PBEsol's orbitals, in the DFT code (122 atoms): 80 s on one H200.", "the RPA on PBEsol's orbitals, in the DFT code (108 atoms): 78 s on one H100.", "the RPA on PBEsol's orbitals, for the free adsorbate, in the DFT code (14 atoms): 30 s on one H200."]}